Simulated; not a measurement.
{"molecule": "ZrOI", "what": "How iodooxozirconium ionises, takes up an electron and breaks into ions, in the gas", "formula": "IOZr", "about": "Each species is calculated as one molecule in vacuum, in its lowest form found. Molecules are chosen to fill series, and some have never been made.", "series": ["The ions of MOI, in the gas", "The ions of Zr(O)X, in the gas", "The ions of ZrOIₙ, in the gas", "Ions by the loss of O from MOI, in the gas", "Ions by the loss of O from Zr(O)X, in the gas", "Ions by the loss of O from ZrOIₙ, in the gas", "Ions by the loss of I from MOI, in the gas", "Ions by the loss of X from Zr(O)X, in the gas"], "method": {"program": "PySCF 2.15.1, with density fitting. Our own code converges most of its orbitals, by direct minimisation, moves the atoms, and does some of its sums in a faster order.", "structures": "Relaxed in ωB97X-D3(BJ) and def2-TZVP (def2-SVP on C and H past 12 atoms), with core potentials beyond Kr, and with diffuse s and p functions for an anion. Differences of its forces gave the harmonic vibrations. Hirshfeld's charges and spins rest on spherical, spin-restricted Hartree–Fock atoms in their ground configurations, with fractional fillings.", "search": "A neutral's shapes, conformers and spins were searched with the learned potential OrbMol-v2, and then with DFT. Each ion was relaxed in its likely spins, first in def2-SVP, from the neutral's structure, from forms that the potential proposed and, with up to 8 atoms, from stretched and bent ones. It's the lowest form that any start reached, even if its bonds changed. Other isomers weren't searched for, and may lie lower.", "energies": "Differences of single points on those structures, with all electrons and scalar relativity (X2C), in x2c-TZVPPall with diffuse s, p and d functions (on H, x2c-TZVPall with a diffuse s). Each electronic state is the lowest found in ωB97X-D3(BJ), and the other methods start from it. Open shells are unrestricted, and so is a singlet where that was found to lower it. The main method is ωB97M-V, whose VV10 term is added after convergence, and B2GP-PLYP is a double hybrid. Each species has the spin that is lowest in ωB97M-V, unless all three other functionals put another lower. PBE0, and r²SCAN more so, tend to spread a hole or an extra electron too widely, which makes such ions too stable. An anion counts only if it holds its electron, in ωB97M-V and at its own structure, since the energy of one that doesn't depends on the basis.", "CCSD(T)": "On BHandHLYP's determinant of the same state, in x2c-QZVPPall with diffuse s to f functions (on H, x2c-TZVPPall with diffuse s and p). The empty orbitals are cut to the natural ones with fillings over about 10⁻⁴, and MP2 adds the rest. The valence is correlated, with the outer core of groups 1 to 12 and the filled d shell of groups 13 and 14. It isn't extrapolated to a complete basis.", "shared_terms": "Every method's value includes the same spin–orbit shift, from two-component X2C with Boettger's screening, in a split-valence basis, with 30% exact and 70% non-collinear Slater exchange, whose spin part is scaled where a transition metal's spin would otherwise change. In tests that scaling itself lowered a state by up to 0.14 eV (2% of an ionisation energy), and which states had it isn't recorded. The shift can also miss much of a degenerate level's lowering, which matters most in small radicals of heavy metals. Adiabatic values and thresholds are for 0 K, with the same unscaled zero-point energies. Vertical ones have none. An affinity is positive where the anion lies below the neutral.", "neutrals_whose_search_was_refined_in_PBE0-D3(BJ)_in_dft": ["ZrI"]}, "checks_against_measurements": ["On 24 measured vertical ionisation energies of transition metals' compounds (d⁰ and d¹⁰ halides and oxides, metallocenes and two carbonyls), ωB97M-V is off by a mean of 0.22 eV (2.3%), which passes the limit of 5% that was set beforehand, as do its trends. It had no case like this one, so this counts as unchecked.", "On 23 measured adiabatic ionisation energies of transition metals' compounds (small oxides, carbonyls, Cp compounds and three monofluorides), ωB97M-V is off by a mean of 0.22 eV (2.9%), which passes the limit of 5% that was set beforehand, as do its trends. It had no case like this one, so this counts as unchecked.", "On 36 measured adiabatic electron affinities of transition metals' compounds (mostly oxides and carbonyls, with only two halides), ωB97M-V is off by a mean of 0.20 eV (9.8%), which passes the limit of 12% that was set beforehand, as do its trends. It had no case like this one, so this counts as unchecked.", "On 14 measured vertical detachment energies (two thirds of them of metal halides' closed-shell anions), ωB97M-V is off by a mean of 0.13 eV (2.7%), but that is too few to judge. It gave no value for 1 more. Its mean signed error is -2.0%, and its largest is 0.22 eV. Its differences between related molecules are 17% off, and 5 of the 5 that are clearly not zero have the right sign. The other methods' mean errors are PBE0-D3(BJ) 11.1% on 14, r²SCAN-D4 15.0% on 14, B2GP-PLYP-D3(BJ) 5.4% on 14, CCSD(T) 1.2% on 14.", "On 16 measured thresholds of dissociative ionisation (of halomethanes, three hydrides and three carbonyls), ωB97M-V is off by a mean of 0.25 eV (2.1%), which passes the limit of 3% that was set beforehand, as do its trends. It had no case like this one, so this counts as unchecked.", "Vertical affinities and the other thresholds have no check of their own."], "check_of_the_search": "120 of these molecules, of up to 25 atoms, were drawn at random and calculated again from other starts, with twice the search. Of 63 main-group ones, 59 kept their ionisation energies and adiabatic affinity within 0.05 eV (about 0.5% of an ionisation energy), and in 1 a value changed by over 0.2 eV or only one search found the ion. Of 57 with a transition metal, 54 kept their ionisation energies and adiabatic affinity within 0.05 eV (about 0.5% of an ionisation energy), and in none a value changed by over 0.2 eV or only one search found the ion.", "check_in_a_second_code": "Psi4 1.11 repeated ωB97M-V's single points for 56 small molecules drawn at random, from its own first guess and with no search for the electronic state. Of 99 adiabatic ionisation energies and affinities, 88 agree within 0.02 eV (about 0.2% of an ionisation energy, or 1% of an affinity), and 9 differ by over 0.1 eV. In 8 of those Psi4's total energies are the higher, as they would be if it stopped in a higher state. The median difference is 0.3 meV. ", "doubts": ["ωB97X-D3(BJ)'s bonds from iodine to heavy atoms are often 1 to 2% shorter than PBE0-D3(BJ)'s, and probably too short and stiff. We estimate that this lowers every method's vertical affinity and detachment energy by about 0.05 eV for each iodine, and by up to 0.3 eV (10 to 17%) in SnI4.", "Some of these results are doubtful; see the notes after them."], "ionisation": {"vertical_ionisation_energy": {"eV": {"ωB97M-V": 7.11, "PBE0-D3(BJ)": 7.12, "r²SCAN-D4": 7.1, "B2GP-PLYP-D3(BJ)": 6.98, "CCSD(T)": 7.01}, "agreement": "They agree on its sign, and span 0.14 eV (2% of ωB97M-V's).", "of_which_eV": {"spin–orbit": -0.01}}, "adiabatic_ionisation_energy": {"eV": {"ωB97M-V": 7.06, "PBE0-D3(BJ)": 7.07, "r²SCAN-D4": 7.08, "B2GP-PLYP-D3(BJ)": 6.99, "CCSD(T)": 7.03}, "agreement": "They agree on its sign, and span 0.09 eV (1% of ωB97M-V's).", "of_which_eV": {"zero-point": 0.01, "spin–orbit": -0.01}}, "the_ion's_relaxation_from_the_neutral's_structure_in_ωB97M-V_eV": -0.06, "the_orbital_that_is_emptied_in_ωB97M-V": {"percent_on": {"Zr 4d": 54, "Zr 5s": 39, "beyond the free atoms' filled and partly filled shells": 6}, "rms_radius_Å": 1.7, "without_that_electron_it_is_a": "singlet"}}, "attachment": {"vertical_electron_affinity": {"eV": {"ωB97M-V": 1.51, "PBE0-D3(BJ)": 1.46, "r²SCAN-D4": 1.42, "B2GP-PLYP-D3(BJ)": 1.41, "CCSD(T)": 1.65}, "agreement": "They agree on its sign, and span 0.24 eV (16% of ωB97M-V's).", "of_which_eV": {"spin–orbit": 0.01}}, "adiabatic_electron_affinity": {"eV": {"ωB97M-V": 1.62, "PBE0-D3(BJ)": 1.56, "r²SCAN-D4": 1.54, "B2GP-PLYP-D3(BJ)": 1.54, "CCSD(T)": 1.77}, "agreement": "They agree on its sign, and span 0.23 eV (14% of ωB97M-V's).", "of_which_eV": {"zero-point": 0.01, "spin–orbit": 0.02}}, "anion's_vertical_detachment_energy": {"eV": {"ωB97M-V": 1.63, "PBE0-D3(BJ)": 1.59, "r²SCAN-D4": 1.55, "B2GP-PLYP-D3(BJ)": 1.55, "CCSD(T)": 1.76}, "agreement": "They agree on its sign, and span 0.21 eV (13% of ωB97M-V's).", "of_which_eV": {"spin–orbit": 0.01}}, "the_ion's_relaxation_from_the_neutral's_structure_in_ωB97M-V_eV": -0.1, "the_extra_electron's_orbital_in_the_relaxed_anion_in_ωB97M-V": {"percent_on": {"Zr 5s": 63, "Zr 4d": 13, "beyond the free atoms' filled and partly filled shells": 17}, "rms_radius_Å": 2.3, "note": "One of the two states is a broken-symmetry singlet, which can make this orbital too local.", "without_that_electron_it_is_a": "doublet"}}, "breaking": {"a_threshold_is": "The least energy that an electron has to bring, for two parts at rest in their lowest forms. An ion can appear later than that, since no barrier or rate of breaking is calculated, and attachment happens only at the molecule's resonances, which aren't calculated either. A negative threshold means that the step gives out energy. To break a bond into neutrals or an ion pair, an electron usually has to excite the molecule first, which can take several eV more than the energy given. Only the breaks that are listed were calculated, and another, such as one within a ligand or the loss of H2 or HX, may need less.", "breaks": [{"parts": [{"species": "ZrI", "name": "zirconium monoiodide", "spins": {"ZrI": "quartet", "ZrI⁺": "triplet", "ZrI⁻": "triplet"}, "in_ωB97M-V_eV": {"adiabatic ionisation energy": 6.46, "adiabatic electron affinity": 1.26}}, {"species": "O", "name": "oxygen atom", "spins": {"O": "triplet", "O⁺": "quartet", "O⁻": "doublet"}, "in_ωB97M-V_eV": {"adiabatic ionisation energy": 13.79, "adiabatic electron affinity": 1.47}}], "thresholds": [{"bond dissociation energy at 0 K": "ZrOI → ZrI + O", "eV": {"ωB97M-V": 7.79, "PBE0-D3(BJ)": 7.63, "r²SCAN-D4": 7.82, "B2GP-PLYP-D3(BJ)": 8.03, "CCSD(T)": 8.07}, "agreement": "They agree on its sign, and span 0.44 eV (6% of ωB97M-V's).", "of_which_eV": {"zero-point": -0.07, "spin–orbit": -0.01}}, {"dissociative ionisation": "e⁻ + ZrOI → ZrI⁺ + O + 2 e⁻", "eV": {"ωB97M-V": 14.24, "PBE0-D3(BJ)": 14.13, "r²SCAN-D4": 14.37, "B2GP-PLYP-D3(BJ)": 14.37, "CCSD(T)": 14.45}, "agreement": "They agree on its sign, and span 0.32 eV (2% of ωB97M-V's).", "of_which_eV": {"zero-point": -0.07, "spin–orbit": -0.02}, "dissociation_energy_of_ZrOI⁺_into_these_in_ωB97M-V_eV": 7.18}, {"dissociative ionisation": "e⁻ + ZrOI → ZrI + O⁺ + 2 e⁻", "eV": {"ωB97M-V": 21.57, "PBE0-D3(BJ)": 21.46, "r²SCAN-D4": 21.51, "B2GP-PLYP-D3(BJ)": 21.68, "CCSD(T)": 21.58}, "agreement": "They agree on its sign, and span 0.22 eV (1% of ωB97M-V's).", "of_which_eV": {"zero-point": -0.07, "spin–orbit": -0.01}, "dissociation_energy_of_ZrOI⁺_into_these_in_ωB97M-V_eV": 14.51}, {"dissociative attachment": "e⁻ + ZrOI → ZrI⁻ + O", "eV": {"ωB97M-V": 6.53, "PBE0-D3(BJ)": 6.58, "r²SCAN-D4": 6.82, "B2GP-PLYP-D3(BJ)": 6.85, "CCSD(T)": 6.66}, "agreement": "They agree on its sign, and span 0.32 eV (5% of ωB97M-V's).", "of_which_eV": {"zero-point": -0.07, "spin–orbit": -0.01}, "dissociation_energy_of_ZrOI⁻_into_these_in_ωB97M-V_eV": 8.14}, {"dissociative attachment": "e⁻ + ZrOI → ZrI + O⁻", "eV": {"ωB97M-V": 6.32, "PBE0-D3(BJ)": 6.26, "r²SCAN-D4": 6.33, "B2GP-PLYP-D3(BJ)": 6.65, "CCSD(T)": 6.68}, "agreement": "They agree on its sign, and span 0.42 eV (7% of ωB97M-V's).", "of_which_eV": {"zero-point": -0.07, "spin–orbit": -0.01}, "dissociation_energy_of_ZrOI⁻_into_these_in_ωB97M-V_eV": 7.93}, {"ion pair": "e⁻ + ZrOI → ZrI⁺ + O⁻ + e⁻", "eV": {"ωB97M-V": 12.77, "PBE0-D3(BJ)": 12.77, "r²SCAN-D4": 12.88, "B2GP-PLYP-D3(BJ)": 13.0, "CCSD(T)": 13.05}, "agreement": "They agree on its sign, and span 0.28 eV (2% of ωB97M-V's).", "of_which_eV": {"zero-point": -0.07, "spin–orbit": -0.02}}]}, {"parts": [{"species": "ZrO", "name": "zirconium monoxide", "spins": {"ZrO": "singlet", "ZrO⁺": "doublet", "ZrO⁻": "doublet"}, "in_ωB97M-V_eV": {"adiabatic ionisation energy": 6.68, "adiabatic electron affinity": 1.12}}, {"species": "I", "name": "iodine atom", "spins": {"I": "doublet", "I⁺": "triplet", "I⁻": "singlet"}, "in_ωB97M-V_eV": {"adiabatic ionisation energy": 10.32, "adiabatic electron affinity": 2.92}}], "thresholds": [{"bond dissociation energy at 0 K": "ZrOI → ZrO + I", "eV": {"ωB97M-V": 3.3, "PBE0-D3(BJ)": 3.5, "r²SCAN-D4": 3.53, "B2GP-PLYP-D3(BJ)": 3.51, "CCSD(T)": 3.27}, "agreement": "They agree on its sign, and span 0.26 eV (8% of ωB97M-V's).", "of_which_eV": {"zero-point": -0.02, "spin–orbit": -0.29}}, {"dissociative ionisation": "e⁻ + ZrOI → ZrO⁺ + I + 2 e⁻", "eV": {"ωB97M-V": 9.98, "PBE0-D3(BJ)": 10.21, "r²SCAN-D4": 10.3, "B2GP-PLYP-D3(BJ)": 10.27, "CCSD(T)": 10.15}, "agreement": "They agree on its sign, and span 0.32 eV (3% of ωB97M-V's).", "of_which_eV": {"zero-point": -0.02, "spin–orbit": -0.29}, "dissociation_energy_of_ZrOI⁺_into_these_in_ωB97M-V_eV": 2.92}, {"dissociative ionisation": "e⁻ + ZrOI → ZrO + I⁺ + 2 e⁻", "eV": {"ωB97M-V": 13.63, "PBE0-D3(BJ)": 13.87, "r²SCAN-D4": 13.91, "B2GP-PLYP-D3(BJ)": 13.78, "CCSD(T)": 13.52}, "agreement": "They agree on its sign, and span 0.39 eV (3% of ωB97M-V's).", "of_which_eV": {"zero-point": -0.02, "spin–orbit": -0.5}, "dissociation_energy_of_ZrOI⁺_into_these_in_ωB97M-V_eV": 6.57}, {"dissociative attachment": "e⁻ + ZrOI → ZrO⁻ + I", "eV": {"ωB97M-V": 2.18, "PBE0-D3(BJ)": 2.37, "r²SCAN-D4": 2.45, "B2GP-PLYP-D3(BJ)": 2.44, "CCSD(T)": 2.07}, "agreement": "They agree on its sign, and span 0.38 eV (17% of ωB97M-V's).", "of_which_eV": {"zero-point": -0.03, "spin–orbit": -0.29}, "dissociation_energy_of_ZrOI⁻_into_these_in_ωB97M-V_eV": 3.8}, {"dissociative attachment": "e⁻ + ZrOI → ZrO + I⁻", "eV": {"ωB97M-V": 0.38, "PBE0-D3(BJ)": 0.54, "r²SCAN-D4": 0.53, "B2GP-PLYP-D3(BJ)": 0.6, "CCSD(T)": 0.33}, "agreement": "They agree on its sign, and span 0.27 eV (71% of ωB97M-V's).", "of_which_eV": {"zero-point": -0.02, "spin–orbit": 0.01}, "dissociation_energy_of_ZrOI⁻_into_these_in_ωB97M-V_eV": 1.99}, {"ion pair": "e⁻ + ZrOI → ZrO⁺ + I⁻ + e⁻", "eV": {"ωB97M-V": 7.05, "PBE0-D3(BJ)": 7.24, "r²SCAN-D4": 7.3, "B2GP-PLYP-D3(BJ)": 7.36, "CCSD(T)": 7.21}, "agreement": "They agree on its sign, and span 0.31 eV (4% of ωB97M-V's).", "of_which_eV": {"zero-point": -0.02, "spin–orbit": 0.02}}]}], "notes": ["In ωB97M-V the lowest dissociative ionisation here is e⁻ + ZrOI → ZrO⁺ + I + 2 e⁻, at 9.98 eV. It's the lowest in the other methods too.", "In ωB97M-V the lowest dissociative attachment here is e⁻ + ZrOI → ZrO + I⁻, at 0.38 eV. It's the lowest in the other methods too."]}, "structures": [{"species": "ZrOI", "spin": "doublet", "⟨S²⟩_in_ωB97M-V": 0.75, "starts_relaxed": {"by the learned potential": 8, "by DFT": 5}, "in_ωB97X-D3(BJ)": {"parts": [{"part": "Zr", "count": 1, "Hirshfeld_charge_e": 0.65, "Hirshfeld_spin": 0.98}, {"part": "O", "count": 1, "distances_Å": {"Zr–O": 1.719}, "Hirshfeld_charge_e": -0.45, "Hirshfeld_spin": 0.0}, {"part": "I", "count": 1, "distances_Å": {"Zr–I": 2.691}, "Hirshfeld_charge_e": -0.2, "Hirshfeld_spin": 0.02}], "angles_degrees": {"I–Zr–O": [113]}, "zero_point_energy_eV": 0.086, "harmonic_wavenumbers_cm⁻¹": "136 251 998", "atoms_Å": "Zr 0.000 0.000 0.000; O 1.566 0.691 -0.166; I -1.824 1.190 -1.580"}}, {"species": "ZrOI⁺", "spin": "singlet", "spins_relaxed": ["singlet", "triplet"], "starts_relaxed": {"by the learned potential": 24, "by DFT": 9}, "in_ωB97X-D3(BJ)": {"parts": [{"part": "Zr", "count": 1, "Hirshfeld_charge_e": 1.26}, {"part": "O", "count": 1, "distances_Å": {"Zr–O": 1.683}, "Hirshfeld_charge_e": -0.33}, {"part": "I", "count": 1, "distances_Å": {"Zr–I": 2.604}, "Hirshfeld_charge_e": 0.07}], "angles_degrees": {"I–Zr–O": [108]}, "zero_point_energy_eV": 0.095, "harmonic_wavenumbers_cm⁻¹": "164 297 1072", "atoms_Å": "Zr 0.000 0.000 0.000; O 1.520 0.682 -0.233; I -1.681 1.160 -1.615"}}, {"species": "ZrOI⁻", "spin": "singlet", "⟨S²⟩_in_ωB97M-V": 0.42, "spins_relaxed": ["singlet", "triplet"], "electronic_energies_of_other_low_spins_over_this_one_eV": {"triplet": {"ωB97M-V": 0.15, "PBE0-D3(BJ)": 0.04, "r²SCAN-D4": 0.01, "B2GP-PLYP-D3(BJ)": 0.13}}, "starts_relaxed": {"by the learned potential": 40, "by DFT": 16}, "in_ωB97X-D3(BJ)": {"parts": [{"part": "Zr", "count": 1, "Hirshfeld_charge_e": -0.09, "Hirshfeld_spin": 0.01}, {"part": "O", "count": 1, "distances_Å": {"Zr–O": 1.748}, "Hirshfeld_charge_e": -0.54, "Hirshfeld_spin": 0.0}, {"part": "I", "count": 1, "distances_Å": {"Zr–I": 2.791}, "Hirshfeld_charge_e": -0.37, "Hirshfeld_spin": 0.0}], "angles_degrees": {"I–Zr–O": [114]}, "zero_point_energy_eV": 0.078, "harmonic_wavenumbers_cm⁻¹": "124 204 936", "atoms_Å": "Zr 0.000 0.000 0.000; O 1.617 0.643 -0.168; I -1.880 1.181 -1.692"}}], "notes_on_the_results": {"doubts": ["ωB97M-V is 0.36 eV from CCSD(T) for e⁻ + ZrOI → ZrI + O⁻, so the main value is unsure.", "CCSD(T) is unsure, since its triples move it by 0.68 eV for e⁻ + ZrOI → ZrI + O⁺ + 2 e⁻ (and over 0.6 eV for 1 more threshold).", "The spin–orbit shift, which is only rough for a transition metal's ions, is 0.50 eV for e⁻ + ZrOI → ZrO + I⁺ + 2 e⁻.", "In ωB97M-V, ZrOI⁻ is a mixture of spins (⟨S²⟩ is 0.42, against 0.00 for a pure singlet), and no energy is corrected for that.", "The doublet of ZrI lies too close to its quartet to be sure of its spin.", "In the reference determinant of B2GP-PLYP-D3(BJ), ZrI⁻ is a mixture of spins (⟨S²⟩ is 2.24, against 2.00 for a pure triplet), which makes B2GP-PLYP-D3(BJ) less sure.", "The methods disagree on the spin of ZrO: the triplet is lower in PBE0-D3(BJ) and r²SCAN-D4, by up to 0.09 eV. The relaxed ZrO is taken as the singlet in every method.", "In ωB97M-V, ZrO is a mixture of spins (⟨S²⟩ is 0.49, against 0.00 for a pure singlet), and no energy is corrected for that.", "In ωB97M-V, ZrOI⁻ at the neutral's structure is a mixture of spins (⟨S²⟩ is 0.33, against 0.00 for a pure singlet), and no energy is corrected for that."]}, "run_times": ["search over shapes, conformers and spins, with the learned potential OrbMol-v2, 2 runs (2 to 3 atoms): 12 s each on 4 vCPUs (AMD EPYC).", "ωB97X-D3(BJ) relaxations of a neutral species, with its vibrations, and its single points in four functionals and with spin–orbit coupling, and its ions at that structure, its Hartree–Fock orbitals and its dipole in small fields, in PySCF, 5 runs (1 to 3 atoms): 36 to 571 s each on 4 vCPUs (AMD EPYC, Intel Xeon).", "CCSD(T) in a quadruple-zeta basis, in PySCF, 3 runs (3 atoms): 46 to 570 s each on 8 vCPUs (AMD EPYC).", "search over the ions' shapes, conformers and spins, with the learned potential OrbMol-v2 (3 atoms): 19 s on 4 vCPUs (Intel Xeon).", "ωB97X-D3(BJ) relaxations of a cation, with its vibrations, and its single points in four functionals and with spin–orbit coupling, in PySCF, 5 runs (1 to 3 atoms): 7 to 294 s each on 4 vCPUs (AMD EPYC).", "ωB97X-D3(BJ) relaxations of an anion, with its vibrations, and its single points in four functionals and with spin–orbit coupling, in PySCF, 5 runs (1 to 3 atoms): 10 to 549 s each on 4 vCPUs (AMD EPYC).", "CCSD(T) in a quadruple-zeta basis, in PySCF, 12 runs (1 to 2 atoms): 5 to 223 s each on 4 vCPUs (AMD EPYC).", "a repeat of two charges' ωB97M-V single points, for the orbital between them, in PySCF, 2 runs (3 atoms): 77 to 80 s each on 4 vCPUs (Intel Xeon)."]}